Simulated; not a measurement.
{"formula": "Rb2CrI4", "space_group": "I4/mmm", "property": "relaxed structure and formation energy", "method": {"name": "r²SCAN+U+rVV10 (U = 1 eV on Cr)", "program": "our DFT code", "known_error": "On oxides and halides with a U in our tests, it missed measured formation enthalpies by 0.03 eV per atom and volumes by 2% on average. Its competing phases and elements may have used any of our builds. Put on one zero, their energies agreed within 0.13 meV per atom in nine of ten, but about one magnetic run in fifty ended in another state."}, "notes": ["A learned potential took the relaxation's first steps, and DFT finished it. No distortion of lower symmetry was looked for, except any that an order of spins or orbitals brings, so the crystal may be unstable against one.", "The values with spin–orbit coupling rest on a further run, with no atom moved and the spins started along c. All the others leave it out. In our tests on six compounds, our DFT code and VASP differed by 0.01 eV per atom on average in the coupling's effect on the formation energy.", "The hull is built from a list of measured and predicted phases of these elements, in the same method. Most of those were relaxed by a learned potential and then loosely by DFT, which in a few left the potential's cell as it was.", "The energies of the metals with a U, and of O₂, F₂ and Cl₂, each have a shift that is fitted to measured formation enthalpies.", "The states at the Fermi level are averaged over about 0.1 eV.", "A label such as I1 counts that element's sites, in the structure's order.", "The formation energy is relative to bcc Rb, Cr's fitted energy and solid I₂.", "r²SCAN+U+rVV10 can choose the wrong magnetic order, or give one to a crystal that really has none."], "caution": "Some of these results are doubtful; see the notes after them.", "values": {"formation_energy_eV_per_atom": -1.202, "energy_above_hull_meV_per_atom": 26, "band_gap_eV": 0.0, "states_at_fermi_level_per_eV_per_atom": 0.11, "unenhanced_sommerfeld_coefficient_mJ_per_K2_per_mol_of_atoms": 0.25, "density_g_per_cm3": 4.19, "volume_Å3_per_atom": 41.37, "magnetic_order": "ferromagnetic", "kind_of_order_is_decided_in_this_method": false, "net_moment_μB_per_formula_unit": 4.0, "formation_energy_with_spin_orbit_eV_per_atom": -1.187, "band_gap_with_spin_orbit_eV": 0.0, "states_at_fermi_level_with_spin_orbit_per_eV_per_atom": 0.11, "dimensions_of_bonding": 3, "is_polar": false, "nearest_neighbours_Å": {"Cr–I": 2.83, "Rb–I": 3.61}, "neighbours": {"Rb": "9 I (1 at 3.61, 4 at 3.75 and 4 at 4.06 Å)", "Cr": "6 I (2 at 2.83 and 4 at 2.86 Å) [CrI₆ octahedron]", "I1": "2 Cr at 2.86 Å (180° apart) and 4 Rb at 3.75 Å", "I2": "1 Cr at 2.83 Å and 5 Rb (1 at 3.61 and 4 at 4.06 Å)"}, "lowest_mixture_of_other_formulas": [{"formula": "RbCrI3", "space_group": "P2_1/c", "share_of_atoms": 0.714, "formation_energy_eV_per_atom": -1.035, "structure_is_from": "our own calculations"}, {"formula": "RbI", "space_group": "Fm-3m", "share_of_atoms": 0.286, "formation_energy_eV_per_atom": -1.71, "structure_is_from": "the Materials Project"}], "energy_above_that_mixture_meV_per_atom": 26}, "structure": {"cell": {"a": 5.714, "c": 17.737}, "sites": [["Rb", "4e", 0, 0, 0.3628], ["Cr", "2a", 0, 0, 0], ["I", "4c", 0, 0.5, 0], ["I", "4e", 0, 0, 0.1594]], "relaxed_in": "r²SCAN+U+rVV10 (U = 1 eV on Cr)", "before_relaxation": {"source": "a calculated one from the Alexandria database", "space_group": "I4/mmm", "cell": {"a": 5.786, "c": 18.117}, "sites": [["Rb", "4e", 0, 0, 0.3621], ["Cr", "2a", 0, 0, 0], ["I", "4c", 0, 0.5, 0], ["I", "4e", 0, 0, 0.156]]}}, "notes_on_the_results": {"notes": ["Through its 6 I, Cr shares corners with 4 Cr (Cr–I–Cr 180°). That count leaves out Rb.", "Another structure of this formula, one built by analogy with a form of Rb₂CrCl₄, in space group Cmce, lies 5 meV per atom below the crystal, which counts as a tie, and has nearly the same volume.", "The relaxed crystal is itself among the listed phases, one built by analogy with a form of Rb₂CrCl₄.", "The magnetic order is undecided, since the lowest states are too close to rank with confidence.", "The Cr ions lie on a symmetry axis and, by a rough count from the net moment, may have their d level partly filled, and no run started from a Jahn–Teller distortion that alternates from ion to ion. So r²SCAN+U+rVV10 could have missed a gap that needs such a distortion, or an order of the orbitals or charges.", "Occupations of the d shells' natural orbitals, out of 1 for each spin, with U = 1 eV on Cr: Cr, majority 0.99 × 3, 0.84, 0.58 and minority 0.14, 0.11, 0.04 × 3.", "The electrons with a U may settle in several states, and this is the lowest that a search found in this cell.", "Its electrons could fill whole bands, but these overlap the next by at least 1.26 eV.", "The crystal comes out as a metal with its U, which suits insulators: a U favours moments, and an order of charges or orbitals that would open a gap can be missed."]}, "run_times": {"relaxation_and_ground_state": ["The learned potential PET-OMat, first guess at the structure, which DFT may not use (7 atoms): 8 s on 4 vCPUs (Intel Xeon).", "Our DFT code, r²SCAN+U+rVV10 single point, 8 runs (spin-polarised): from 9 s (7 atoms, 32 k-points, light settings) to 43 s (14 atoms, 50 k-points, light settings) on 4 vCPUs (Intel Xeon), summing to 3.0 min.", "Our DFT code, r²SCAN+U+rVV10 single point, 3 runs (64 k-points, spin-polarised, light settings): from 18 s (14 atoms) to 68 s (28 atoms) on 16 vCPUs (Intel Xeon), summing to 1.9 min.", "Our DFT code, r²SCAN+U+rVV10 search for the lowest filling of the orbitals, 2 runs (7 atoms, 9 k-points, spin-polarised, light settings): 17 to 74 s each on 4 vCPUs (Intel Xeon).", "Our DFT code, r²SCAN+U+rVV10 relaxation, 3 runs (spin-polarised): from 16 s (7 atoms, 147 k-points, 5 steps) to 33 s (14 atoms, 144 k-points, 2 steps) on 16 vCPUs (Intel Xeon), summing to 76 s.", "Our DFT code, r²SCAN+U+rVV10 single point with band energies, 2 runs (7 atoms, 288 k-points, spin-polarised): 13 s (bands at 22 k-points) and 20 s (bands at 87 k-points) on 16 vCPUs (Intel Xeon).", "Our DFT code, r²SCAN+U+rVV10 single point with density of states (7 atoms, 75 k-points, 600-point k-mesh for the density of states, spin-polarised): 15 s on 16 vCPUs (Intel Xeon).", "Our DFT code, r²SCAN+U+rVV10+SOC single point with density of states (7 atoms, 75 k-points, 600-point k-mesh for the density of states): 13 s on 16 vCPUs (AMD EPYC).", "Together these used 85 vCPU-minutes."]}}